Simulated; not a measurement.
{"material": "monolayer Bi₂Te₃ on CuZn(110)", "family": "contacts to monolayer semiconductors", "design": {"channel": "Bi2Te3", "contact": "CuZn", "face": null}, "system": "monolayer Bi₂Te₃ on CuZn(110)", "channel": "Bi₂Te₃", "contact": "CuZn", "contact_structure": "B2", "contact_face": "(110)", "method": "One unstrained sheet on a slab of the contact, relaxed in r²SCAN+rVV10 by our DFT code, with 0.1 eV of Gaussian smearing, from a structure that the learned potential PET-MAD had chosen and relaxed. The Fermi level and the electrostatic potential are from r²SCAN+rVV10 single points in our DFT code. The work of separation is from r²SCAN+rVV10 single points on the whole and its two parts, in our DFT code. The free sheet's HSE06 band edges, from our DFT code, with spin–orbit shifts from HSE06 runs with and without the coupling in our DFT code, are placed by the electrostatic potential at the sheet's innermost atoms. The values are the cells' weighted mean. The check against measurements used spin–orbit shifts from r²SCAN+rVV10 in VASP, and wasn't repeated with the shifts that are used here.", "check_against_measurements": {"summary": "Against published spectra of 18 monolayers on clean conductors (such as those of Bruix et al.), hole barriers were 0.20 eV off (root mean square, and 0.64 at worst), and the change from one channel to another 0.13 eV off, while three monolayer transistors' electron barriers (Xing et al. and Liu et al.) were 0.16 to 0.63 eV under the calculated ones. The change from one contact to another is much less sure: in those spectra it was 0.23 eV off, no better than predicting no change (0.20), and in devices, mostly of thicker flakes that were calculated as one sheet, it was 0.34 eV off against 0.42, a gain that rests on one laboratory's series, with only 5 of 14 large calculated changes measured at half their size or more. One more measured contact gave no result, as its relaxation didn't settle. A later comparison, with one spectrum each of MoSSe, WSSe, PtTe₂, phosphorene, arsenene and PbI₂ (such as that of Sakano et al.), was worse: their hole barriers were 0.38 eV off (0.73 for phosphorene), and a change of channel 0.41 eV, against 0.73 for predicting none. Beyond those, only the dichalcogenides of Mo and W, PtSe₂, InSe and GaSe were compared. The other properties, the metallic compounds and most of the other contacts weren't.", "properties": {"electron barrier": {"bar": "missed, with an error of 0.23 eV in a change of contact in spectra, against 0.20 for predicting no change, though it met the bar in devices and, over all the spectra, for a change of channel", "least_change_taken_as_resolved": "0.45 eV"}, "hole barrier": {"bar": "missed, with an error of 0.23 eV in a change of contact in spectra, against 0.20 for predicting no change, though it met the bar in devices and, over all the spectra, for a change of channel", "least_change_taken_as_resolved": "0.45 eV"}}, "failed": {"a barrier's change between two contacts, against spectra": "an error in a change of 0.23 eV, against a bar of 0.40 and 0.20 for predicting no change, though it beat that against devices"}}, "limits": "This is an ideal, clean and static contact to an undoped sheet, unlike a metal that is evaporated straight onto one. The free sheet's edges are moved rigidly, which leaves out the contact's screening of the gap and the mixing of their states. Barriers read from transistors can be far lower. Only pure Fe, Co and Ni have spin, and no charge density wave is looked for, though a contact's free top layer can relax into one. The sheet can shift one thin slab's work function by up to about 0.3 eV.", "caution": "Some of these results are doubtful; see the notes after them.", "definitions": "The electron barrier is the sheet's conduction edge less the Fermi level, and the hole barrier the Fermi level less its valence edge. The spacing is between the two facing planes of atoms. The work of separation parts the two without letting either relax.", "free_sheet": {"structure": "quintuple layer", "lattice_A": [4.372, 4.372], "ionisation_energy_eV": 5.577, "electron_affinity_eV": 5.139}, "values": {"electron_barrier_eV": null, "hole_barrier_eV": null, "work_function_of_slab_underside_eV": 4.83, "vacuum_level_change_on_adding_sheet_eV": -0.482, "rigid_work_of_separation_J_per_m2": 0.785, "spacing_between_outer_planes_A": 2.495}, "cells": [{"contact_thickness": "5 planes", "contact_strains": [0.0369, -0.0276], "area_A2": 132.43, "weight": 0.5, "values": {"electron_barrier_eV": null, "hole_barrier_eV": null, "work_function_of_slab_underside_eV": 4.819, "vacuum_level_change_on_adding_sheet_eV": -0.48, "rigid_work_of_separation_J_per_m2": 0.794, "spacing_between_outer_planes_A": 2.494}, "largest_force_eV_per_A": 0.03, "structure_from_learned_potential": {"cell_A": [[8.744, 0.0, 0.0], [-0.0, 15.145, 0.0], [0.0, 0.0, 32.783]], "symbols": ["Bi", "Bi", "Te", "Te", "Te", "Bi", "Bi", "Te", "Te", "Te", "Bi", "Bi", "Te", "Te", "Te", "Bi", "Bi", "Te", "Te", "Te", "Bi", "Bi", "Te", "Te", "Te", "Bi", "Bi", "Te", "Te", "Te", "Bi", "Bi", "Te", "Te", "Te", "Bi", "Bi", "Te", "Te", "Te", "Zn", "Zn", "Zn", "Zn", "Zn", "Zn", "Zn", "Zn", "Zn", "Zn", "Zn", "Cu", "Cu", "Cu", "Cu", "Cu", "Cu", "Cu", "Cu", "Cu", "Cu", "Cu", "Zn", "Zn", "Zn", "Zn", "Zn", "Zn", "Zn", "Zn", "Zn", "Zn", "Zn", "Cu", "Cu", "Cu", "Cu", "Cu", "Cu", "Cu", "Cu", "Cu", "Cu", "Cu", "Zn", "Zn", "Zn", "Zn", "Zn", "Zn", "Zn", "Zn", "Zn", "Zn", "Zn", "Cu", "Cu", "Cu", "Cu", "Cu", "Cu", "Cu", "Cu", "Cu", "Cu", "Cu", "Zn", "Zn", "Zn", "Zn", "Zn", "Zn", "Zn", "Zn", "Zn", "Zn", "Zn", "Cu", "Cu", "Cu", "Cu", "Cu", "Cu", "Cu", "Cu", "Cu", "Cu", "Cu", "Zn", "Zn", "Zn", "Zn", "Zn", "Zn", "Zn", "Zn", "Zn", "Zn", "Zn", "Cu", "Cu", "Cu", "Cu", "Cu", "Cu", "Cu", "Cu", "Cu", "Cu", "Cu"], "positions_A": [[7.283, 0.995, 24.0], [7.196, 3.551, 19.939], [9.437, 2.332, 21.881], [7.157, 0.992, 18.193], [7.332, 3.54, 25.685], [11.612, 1.011, 24.04], [11.67, 3.474, 19.86], [13.815, 2.198, 21.953], [11.43, 0.946, 17.903], [11.711, 3.56, 25.75], [9.528, 4.827, 24.012], [9.52, 7.347, 19.916], [11.755, 6.047, 21.774], [9.443, 4.783, 18.246], [9.454, 7.322, 25.763], [7.293, 8.604, 24.029], [7.233, 11.094, 19.867], [9.451, 9.927, 21.856], [7.495, 8.632, 17.897], [7.195, 11.102, 25.773], [13.867, 4.77, 23.983], [13.98, 7.352, 19.844], [16.11, 6.082, 21.933], [13.797, 4.794, 17.905], [13.827, 7.322, 25.682], [11.62, 8.564, 23.988], [11.704, 11.151, 19.912], [13.814, 9.786, 21.926], [11.773, 8.633, 18.155], [11.563, 11.08, 25.701], [9.382, 12.394, 24.031], [9.4, 14.893, 19.949], [11.552, 13.643, 21.996], [9.427, 12.376, 18.216], [9.435, 14.89, 25.783], [13.78, 12.342, 24.021], [13.694, 14.871, 19.862], [15.899, 13.616, 21.837], [13.834, 12.392, 17.875], [13.811, 14.889, 25.71], [7.99, 2.773, 15.406], [4.056, 1.407, 15.394], [0.024, -0.033, 15.39], [7.152, 5.511, 15.392], [3.169, 4.126, 15.388], [6.269, 8.225, 15.38], [2.332, 6.854, 15.411], [5.564, 10.915, 15.394], [1.572, 9.684, 15.407], [4.798, 13.868, 15.391], [0.812, 12.383, 15.422], [5.6, 3.422, 15.641], [1.62, 2.078, 15.638], [6.436, 0.731, 15.666], [4.721, 6.212, 15.633], [0.788, 4.813, 15.667], [3.896, 8.902, 15.66], [8.701, 7.566, 15.632], [3.245, 11.762, 15.64], [7.942, 10.322, 15.652], [2.405, 14.446, 15.644], [7.135, 13.043, 15.642], [1.192, 3.442, 13.597], [5.962, 2.065, 13.597], [1.987, 0.688, 13.597], [0.398, 6.196, 13.597], [5.167, 4.819, 13.597], [8.347, 8.95, 13.597], [4.372, 7.573, 13.597], [7.552, 11.703, 13.597], [3.577, 10.326, 13.597], [6.757, 14.457, 13.597], [2.782, 13.08, 13.597], [7.552, 4.13, 13.265], [3.577, 2.754, 13.265], [8.347, 1.377, 13.265], [6.757, 6.884, 13.265], [2.782, 5.507, 13.265], [5.962, 9.638, 13.265], [1.987, 8.261, 13.265], [5.167, 12.392, 13.265], [1.192, 11.015, 13.265], [4.372, 0.0, 13.265], [0.398, 13.768, 13.265], [3.18, 4.13, 11.196], [7.949, 2.754, 11.196], [3.975, 1.377, 11.196], [2.385, 6.884, 11.196], [7.154, 5.507, 11.196], [1.59, 9.638, 11.196], [6.359, 8.261, 11.196], [0.795, 12.392, 11.196], [5.564, 11.015, 11.196], [0.0, 0.0, 11.196], [4.77, 13.768, 11.196], [0.795, 4.819, 11.542], [5.564, 3.442, 11.542], [1.59, 2.065, 11.542], [8.744, 7.573, 11.542], [4.77, 6.196, 11.542], [7.949, 10.326, 11.542], [3.975, 8.95, 11.542], [7.154, 13.08, 11.542], [3.18, 11.703, 11.542], [6.359, 0.688, 11.542], [2.385, 14.457, 11.542], [5.167, 4.819, 9.425], [1.192, 3.442, 9.425], [5.962, 2.065, 9.425], [4.372, 7.573, 9.425], [0.398, 6.196, 9.425], [3.577, 10.326, 9.425], [8.347, 8.95, 9.425], [2.782, 13.08, 9.425], [7.552, 11.703, 9.425], [1.987, 0.688, 9.425], [6.757, 14.457, 9.425], [2.782, 5.507, 9.1], [7.552, 4.13, 9.1], [3.577, 2.754, 9.1], [1.987, 8.261, 9.1], [6.757, 6.884, 9.1], [1.192, 11.015, 9.1], [5.962, 9.638, 9.1], [0.398, 13.768, 9.1], [5.167, 12.392, 9.1], [8.347, 1.377, 9.1], [4.372, 0.0, 9.1], [7.154, 5.507, 7.0], [3.18, 4.13, 7.0], [7.949, 2.754, 7.0], [6.359, 8.261, 7.0], [2.385, 6.884, 7.0], [5.564, 11.015, 7.0], [1.59, 9.638, 7.0], [4.77, 13.768, 7.0], [0.795, 12.392, 7.0], [3.975, 1.377, 7.0], [0.0, 0.0, 7.0], [4.77, 6.196, 7.343], [0.795, 4.819, 7.343], [5.564, 3.442, 7.343], [3.975, 8.95, 7.343], [8.744, 7.573, 7.343], [3.18, 11.703, 7.343], [7.949, 10.326, 7.343], [2.385, 14.457, 7.343], [7.154, 13.08, 7.343], [1.59, 2.065, 7.343], [6.359, 0.688, 7.343]]}, "structure_after_dft": {"cell_A": [[8.744, 0.0, 0.0], [-0.0, 15.145, 0.0], [0.0, 0.0, 32.783]], "symbols": ["Bi", "Bi", "Te", "Te", "Te", "Bi", "Bi", "Te", "Te", "Te", "Bi", "Bi", "Te", "Te", "Te", "Bi", "Bi", "Te", "Te", "Te", "Bi", "Bi", "Te", "Te", "Te", "Bi", "Bi", "Te", "Te", "Te", "Bi", "Bi", "Te", "Te", "Te", "Bi", "Bi", "Te", "Te", "Te", "Zn", "Zn", "Zn", "Zn", "Zn", "Zn", "Zn", "Zn", "Zn", "Zn", "Zn", "Cu", "Cu", "Cu", "Cu", "Cu", "Cu", "Cu", "Cu", "Cu", "Cu", "Cu", "Zn", "Zn", "Zn", "Zn", "Zn", "Zn", "Zn", "Zn", "Zn", "Zn", "Zn", "Cu", "Cu", "Cu", "Cu", "Cu", "Cu", "Cu", "Cu", "Cu", "Cu", "Cu", "Zn", "Zn", "Zn", "Zn", "Zn", "Zn", "Zn", "Zn", "Zn", "Zn", "Zn", "Cu", "Cu", "Cu", "Cu", "Cu", "Cu", "Cu", "Cu", "Cu", "Cu", "Cu", "Zn", "Zn", "Zn", "Zn", "Zn", "Zn", "Zn", "Zn", "Zn", "Zn", "Zn", "Cu", "Cu", "Cu", "Cu", "Cu", "Cu", "Cu", "Cu", "Cu", "Cu", "Cu", "Zn", "Zn", "Zn", "Zn", "Zn", "Zn", "Zn", "Zn", "Zn", "Zn", "Zn", "Cu", "Cu", "Cu", "Cu", "Cu", "Cu", "Cu", "Cu", "Cu", "Cu", "Cu"], "positions_A": [[7.277, 1.01, 23.929], [7.224, 3.537, 19.849], [9.461, 2.308, 21.839], [7.194, 0.987, 18.058], [7.319, 3.541, 25.618], [11.627, 1.007, 23.93], [11.669, 3.497, 19.779], [13.817, 2.229, 21.85], [11.462, 0.971, 17.871], [11.68, 3.541, 25.649], [9.513, 4.813, 23.906], [9.525, 7.316, 19.869], [11.728, 6.066, 21.785], [9.454, 4.792, 18.146], [9.46, 7.319, 25.65], [7.28, 8.581, 23.953], [7.22, 11.101, 19.838], [9.451, 9.873, 21.843], [7.482, 8.635, 17.879], [7.239, 11.092, 25.665], [13.856, 4.781, 23.937], [13.974, 7.379, 19.762], [16.074, 6.058, 21.837], [13.826, 4.787, 17.828], [13.833, 7.309, 25.632], [11.629, 8.568, 23.909], [11.665, 11.113, 19.851], [13.819, 9.803, 21.857], [11.753, 8.618, 18.026], [11.605, 11.097, 25.643], [9.415, 12.374, 23.933], [9.38, 14.884, 19.895], [11.602, 13.638, 21.887], [9.424, 12.37, 18.175], [9.444, 14.893, 25.654], [13.789, 12.353, 23.965], [13.726, 14.913, 19.79], [15.948, 13.614, 21.818], [13.8, 12.368, 17.878], [13.826, 14.897, 25.641], [7.987, 2.771, 15.434], [4.051, 1.407, 15.433], [0.026, -0.026, 15.418], [7.14, 5.518, 15.424], [3.162, 4.121, 15.418], [6.264, 8.224, 15.42], [2.33, 6.859, 15.443], [5.561, 10.944, 15.433], [1.562, 9.669, 15.431], [4.793, 13.844, 15.427], [0.803, 12.392, 15.459], [5.59, 3.43, 15.544], [1.615, 2.059, 15.544], [6.42, 0.716, 15.562], [4.713, 6.196, 15.536], [0.777, 4.822, 15.583], [3.908, 8.931, 15.562], [8.692, 7.577, 15.531], [3.217, 11.749, 15.526], [7.936, 10.307, 15.547], [2.409, 14.456, 15.546], [7.138, 13.051, 15.523], [1.192, 3.442, 13.514], [5.962, 2.065, 13.514], [1.987, 0.688, 13.514], [0.398, 6.196, 13.514], [5.167, 4.819, 13.514], [8.347, 8.95, 13.514], [4.372, 7.573, 13.514], [7.552, 11.703, 13.514], [3.577, 10.326, 13.514], [6.757, 14.457, 13.514], [2.782, 13.08, 13.514], [7.552, 4.13, 13.352], [3.577, 2.754, 13.352], [8.347, 1.377, 13.352], [6.757, 6.884, 13.352], [2.782, 5.507, 13.352], [5.962, 9.638, 13.352], [1.987, 8.261, 13.352], [5.167, 12.392, 13.352], [1.192, 11.015, 13.352], [4.372, 0.0, 13.352], [0.398, 13.768, 13.352], [3.18, 4.13, 11.301], [7.949, 2.754, 11.301], [3.975, 1.377, 11.301], [2.385, 6.884, 11.301], [7.154, 5.507, 11.301], [1.59, 9.638, 11.301], [6.359, 8.261, 11.301], [0.795, 12.392, 11.301], [5.564, 11.015, 11.301], [0.0, 0.0, 11.301], [4.77, 13.768, 11.301], [0.795, 4.819, 11.48], [5.564, 3.442, 11.48], [1.59, 2.065, 11.48], [8.744, 7.573, 11.48], [4.77, 6.196, 11.48], [7.949, 10.326, 11.48], [3.975, 8.95, 11.48], [7.154, 13.08, 11.48], [3.18, 11.703, 11.48], [6.359, 0.688, 11.48], [2.385, 14.457, 11.48], [5.167, 4.819, 9.41], [1.192, 3.442, 9.41], [5.962, 2.065, 9.41], [4.372, 7.573, 9.41], [0.398, 6.196, 9.41], [3.577, 10.326, 9.41], [8.347, 8.95, 9.41], [2.782, 13.08, 9.41], [7.552, 11.703, 9.41], [1.987, 0.688, 9.41], [6.757, 14.457, 9.41], [2.782, 5.507, 9.232], [7.552, 4.13, 9.232], [3.577, 2.754, 9.232], [1.987, 8.261, 9.232], [6.757, 6.884, 9.232], [1.192, 11.015, 9.232], [5.962, 9.638, 9.232], [0.398, 13.768, 9.232], [5.167, 12.392, 9.232], [8.347, 1.377, 9.232], [4.372, 0.0, 9.232], [7.154, 5.507, 7.133], [3.18, 4.13, 7.133], [7.949, 2.754, 7.133], [6.359, 8.261, 7.133], [2.385, 6.884, 7.133], [5.564, 11.015, 7.133], [1.59, 9.638, 7.133], [4.77, 13.768, 7.133], [0.795, 12.392, 7.133], [3.975, 1.377, 7.133], [0.0, 0.0, 7.133], [4.77, 6.196, 7.378], [0.795, 4.819, 7.378], [5.564, 3.442, 7.378], [3.975, 8.95, 7.378], [8.744, 7.573, 7.378], [3.18, 11.703, 7.378], [7.949, 10.326, 7.378], [2.385, 14.457, 7.378], [7.154, 13.08, 7.378], [1.59, 2.065, 7.378], [6.359, 0.688, 7.378]]}}, {"contact_thickness": "6 planes", "contact_strains": [0.0369, -0.0276], "area_A2": 132.43, "weight": 0.5, "values": {"electron_barrier_eV": null, "hole_barrier_eV": null, "work_function_of_slab_underside_eV": 4.84, "vacuum_level_change_on_adding_sheet_eV": -0.485, "rigid_work_of_separation_J_per_m2": 0.777, "spacing_between_outer_planes_A": 2.495}, "largest_force_eV_per_A": 0.025, "structure_from_learned_potential": {"cell_A": [[8.744, 0.0, 0.0], [-0.0, 15.145, 0.0], [0.0, 0.0, 34.877]], "symbols": ["Bi", "Bi", "Te", "Te", "Te", "Bi", "Bi", "Te", "Te", "Te", "Bi", "Bi", "Te", "Te", "Te", "Bi", "Bi", "Te", "Te", "Te", "Bi", "Bi", "Te", "Te", "Te", "Bi", "Bi", "Te", "Te", "Te", "Bi", "Bi", "Te", "Te", "Te", "Bi", "Bi", "Te", "Te", "Te", "Zn", "Zn", "Zn", "Zn", "Zn", "Zn", "Zn", "Zn", "Zn", "Zn", "Zn", "Cu", "Cu", "Cu", "Cu", "Cu", "Cu", "Cu", "Cu", "Cu", "Cu", "Cu", "Zn", "Zn", "Zn", "Zn", "Zn", "Zn", "Zn", "Zn", "Zn", "Zn", "Zn", "Cu", "Cu", "Cu", "Cu", "Cu", "Cu", "Cu", "Cu", "Cu", "Cu", "Cu", "Zn", "Zn", "Zn", "Zn", "Zn", "Zn", "Zn", "Zn", "Zn", "Zn", "Zn", "Cu", "Cu", "Cu", "Cu", "Cu", "Cu", "Cu", "Cu", "Cu", "Cu", "Cu", "Zn", "Zn", "Zn", "Zn", "Zn", "Zn", "Zn", "Zn", "Zn", "Zn", "Zn", "Cu", "Cu", "Cu", "Cu", "Cu", "Cu", "Cu", "Cu", "Cu", "Cu", "Cu", "Zn", "Zn", "Zn", "Zn", "Zn", "Zn", "Zn", "Zn", "Zn", "Zn", "Zn", "Cu", "Cu", "Cu", "Cu", "Cu", "Cu", "Cu", "Cu", "Cu", "Cu", "Cu", "Zn", "Zn", "Zn", "Zn", "Zn", "Zn", "Zn", "Zn", "Zn", "Zn", "Zn", "Cu", "Cu", "Cu", "Cu", "Cu", "Cu", "Cu", "Cu", "Cu", "Cu", "Cu"], "positions_A": [[5.292, 6.431, 26.094], [5.249, 8.906, 21.945], [7.483, 7.728, 23.878], [5.149, 6.349, 20.187], [5.255, 8.89, 27.877], [9.619, 6.376, 26.081], [9.722, 8.881, 21.869], [11.835, 7.619, 23.987], [9.432, 6.346, 19.876], [9.642, 8.881, 27.816], [7.434, 10.157, 26.131], [7.539, 12.67, 22.036], [9.631, 11.325, 24.04], [7.487, 10.185, 20.18], [7.366, 12.656, 27.876], [5.193, 13.929, 26.14], [5.071, 16.482, 22.087], [7.326, 15.238, 24.003], [5.292, 13.947, 20.398], [5.17, 16.467, 27.843], [11.838, 10.134, 26.117], [11.829, 12.611, 22.007], [14.03, 11.428, 23.99], [11.994, 10.239, 19.84], [11.727, 12.668, 27.827], [9.525, 13.881, 26.109], [9.546, 16.44, 22.04], [11.717, 15.1, 24.038], [9.705, 13.942, 20.096], [9.535, 16.469, 27.772], [7.342, 17.759, 26.103], [7.361, 20.261, 22.006], [9.538, 18.96, 23.997], [7.29, 17.681, 20.368], [7.446, 20.274, 27.832], [11.752, 17.697, 26.088], [11.643, 20.287, 21.942], [13.894, 19.096, 23.933], [11.639, 17.71, 20.079], [11.824, 20.268, 27.748], [8.002, 2.762, 17.76], [4.011, 1.329, 17.764], [-0.027, 0.049, 17.76], [7.195, 5.494, 17.75], [3.245, 4.179, 17.747], [6.373, 8.263, 17.745], [2.444, 6.91, 17.741], [5.541, 11.042, 17.765], [1.543, 9.616, 17.731], [4.742, 13.768, 17.76], [0.752, 12.344, 17.747], [5.601, 3.436, 17.424], [1.631, 2.08, 17.478], [6.365, 0.688, 17.431], [4.811, 6.2, 17.535], [0.832, 4.781, 17.464], [3.99, 8.933, 17.46], [8.746, 7.589, 17.468], [3.159, 11.747, 17.461], [7.921, 10.328, 17.536], [2.357, 14.446, 17.471], [7.135, 13.088, 17.41], [1.192, 3.442, 15.388], [5.962, 2.065, 15.388], [1.987, 0.688, 15.388], [0.398, 6.196, 15.388], [5.167, 4.819, 15.388], [8.347, 8.95, 15.388], [4.372, 7.573, 15.388], [7.552, 11.703, 15.388], [3.577, 10.326, 15.388], [6.757, 14.457, 15.388], [2.782, 13.08, 15.388], [7.552, 4.13, 15.714], [3.577, 2.754, 15.714], [8.347, 1.377, 15.714], [6.757, 6.884, 15.714], [2.782, 5.507, 15.714], [5.962, 9.638, 15.714], [1.987, 8.261, 15.714], [5.167, 12.392, 15.714], [1.192, 11.015, 15.714], [4.372, 0.0, 15.714], [0.398, 13.768, 15.714], [3.18, 4.13, 13.611], [7.949, 2.754, 13.611], [3.975, 1.377, 13.611], [2.385, 6.884, 13.611], [7.154, 5.507, 13.611], [1.59, 9.638, 13.611], [6.359, 8.261, 13.611], [0.795, 12.392, 13.611], [5.564, 11.015, 13.611], [0.0, 0.0, 13.611], [4.77, 13.768, 13.611], [0.795, 4.819, 13.274], [5.564, 3.442, 13.274], [1.59, 2.065, 13.274], [8.744, 7.573, 13.274], [4.77, 6.196, 13.274], [7.949, 10.326, 13.274], [3.975, 8.95, 13.274], [7.154, 13.08, 13.274], [3.18, 11.703, 13.274], [6.359, 0.688, 13.274], [2.385, 14.457, 13.274], [5.167, 4.819, 11.201], [1.192, 3.442, 11.201], [5.962, 2.065, 11.201], [4.372, 7.573, 11.201], [0.398, 6.196, 11.201], [3.577, 10.326, 11.201], [8.347, 8.95, 11.201], [2.782, 13.08, 11.201], [7.552, 11.703, 11.201], [1.987, 0.688, 11.201], [6.757, 14.457, 11.201], [2.782, 5.507, 11.542], [7.552, 4.13, 11.542], [3.577, 2.754, 11.542], [1.987, 8.261, 11.542], [6.757, 6.884, 11.542], [1.192, 11.015, 11.542], [5.962, 9.638, 11.542], [0.398, 13.768, 11.542], [5.167, 12.392, 11.542], [8.347, 1.377, 11.542], [4.372, 0.0, 11.542], [7.154, 5.507, 9.424], [3.18, 4.13, 9.424], [7.949, 2.754, 9.424], [6.359, 8.261, 9.424], [2.385, 6.884, 9.424], [5.564, 11.015, 9.424], [1.59, 9.638, 9.424], [4.77, 13.768, 9.424], [0.795, 12.392, 9.424], [3.975, 1.377, 9.424], [0.0, 0.0, 9.424], [4.77, 6.196, 9.101], [0.795, 4.819, 9.101], [5.564, 3.442, 9.101], [3.975, 8.95, 9.101], [8.744, 7.573, 9.101], [3.18, 11.703, 9.101], [7.949, 10.326, 9.101], [2.385, 14.457, 9.101], [7.154, 13.08, 9.101], [1.59, 2.065, 9.101], [6.359, 0.688, 9.101], [0.398, 6.196, 7.0], [5.167, 4.819, 7.0], [1.192, 3.442, 7.0], [8.347, 8.95, 7.0], [4.372, 7.573, 7.0], [7.552, 11.703, 7.0], [3.577, 10.326, 7.0], [6.757, 14.457, 7.0], [2.782, 13.08, 7.0], [5.962, 2.065, 7.0], [1.987, 0.688, 7.0], [6.757, 6.884, 7.342], [2.782, 5.507, 7.342], [7.552, 4.13, 7.342], [5.962, 9.638, 7.342], [1.987, 8.261, 7.342], [5.167, 12.392, 7.342], [1.192, 11.015, 7.342], [4.372, 0.0, 7.342], [0.398, 13.768, 7.342], [3.577, 2.754, 7.342], [8.347, 1.377, 7.342]]}, "structure_after_dft": {"cell_A": [[8.744, 0.0, 0.0], [-0.0, 15.145, 0.0], [0.0, 0.0, 34.877]], "symbols": ["Bi", "Bi", "Te", "Te", "Te", "Bi", "Bi", "Te", "Te", "Te", "Bi", "Bi", "Te", "Te", "Te", "Bi", "Bi", "Te", "Te", "Te", "Bi", "Bi", "Te", "Te", "Te", "Bi", "Bi", "Te", "Te", "Te", "Bi", "Bi", "Te", "Te", "Te", "Bi", "Bi", "Te", "Te", "Te", "Zn", "Zn", "Zn", "Zn", "Zn", "Zn", "Zn", "Zn", "Zn", "Zn", "Zn", "Cu", "Cu", "Cu", "Cu", "Cu", "Cu", "Cu", "Cu", "Cu", "Cu", "Cu", "Zn", "Zn", "Zn", "Zn", "Zn", "Zn", "Zn", "Zn", "Zn", "Zn", "Zn", "Cu", "Cu", "Cu", "Cu", "Cu", "Cu", "Cu", "Cu", "Cu", "Cu", "Cu", "Zn", "Zn", "Zn", "Zn", "Zn", "Zn", "Zn", "Zn", "Zn", "Zn", "Zn", "Cu", "Cu", "Cu", "Cu", "Cu", "Cu", "Cu", "Cu", "Cu", "Cu", "Cu", "Zn", "Zn", "Zn", "Zn", "Zn", "Zn", "Zn", "Zn", "Zn", "Zn", "Zn", "Cu", "Cu", "Cu", "Cu", "Cu", "Cu", "Cu", "Cu", "Cu", "Cu", "Cu", "Zn", "Zn", "Zn", "Zn", "Zn", "Zn", "Zn", "Zn", "Zn", "Zn", "Zn", "Cu", "Cu", "Cu", "Cu", "Cu", "Cu", "Cu", "Cu", "Cu", "Cu", "Cu", "Zn", "Zn", "Zn", "Zn", "Zn", "Zn", "Zn", "Zn", "Zn", "Zn", "Zn", "Cu", "Cu", "Cu", "Cu", "Cu", "Cu", "Cu", "Cu", "Cu", "Cu", "Cu"], "positions_A": [[5.264, 6.371, 25.987], [5.251, 8.866, 21.902], [7.466, 7.658, 23.873], [5.165, 6.325, 20.15], [5.26, 8.862, 27.735], [9.611, 6.337, 25.996], [9.696, 8.882, 21.805], [11.809, 7.593, 23.895], [9.475, 6.335, 19.867], [9.63, 8.867, 27.722], [7.434, 10.122, 25.996], [7.513, 12.647, 21.961], [9.639, 11.349, 23.944], [7.47, 10.171, 20.132], [7.355, 12.64, 27.738], [5.184, 13.915, 26.022], [5.055, 16.458, 21.992], [7.341, 15.214, 23.939], [5.297, 13.936, 20.267], [5.187, 16.434, 27.731], [11.812, 10.115, 26.038], [11.833, 12.643, 21.914], [14.022, 11.402, 23.914], [11.913, 10.168, 19.872], [11.741, 12.646, 27.726], [9.523, 13.889, 26.029], [9.507, 16.458, 21.906], [11.698, 15.132, 23.935], [9.692, 13.942, 19.993], [9.549, 16.446, 27.714], [7.363, 17.714, 25.993], [7.357, 20.216, 21.918], [9.554, 18.959, 23.939], [7.246, 17.682, 20.197], [7.427, 20.244, 27.714], [11.748, 17.689, 26.027], [11.676, 20.265, 21.872], [13.916, 19.009, 23.916], [11.634, 17.697, 19.985], [11.819, 20.242, 27.693], [8.038, 2.781, 17.621], [4.021, 1.339, 17.614], [-0.001, 0.056, 17.614], [7.199, 5.504, 17.593], [3.265, 4.19, 17.608], [6.377, 8.264, 17.614], [2.453, 6.909, 17.613], [5.558, 11.038, 17.609], [1.546, 9.623, 17.594], [4.744, 13.766, 17.632], [0.77, 12.332, 17.619], [5.622, 3.428, 17.485], [1.659, 2.104, 17.517], [6.387, 0.694, 17.492], [4.824, 6.213, 17.565], [0.855, 4.81, 17.516], [3.988, 8.951, 17.512], [8.751, 7.58, 17.511], [3.172, 11.716, 17.509], [7.926, 10.328, 17.564], [2.365, 14.436, 17.524], [7.15, 13.109, 17.456], [1.192, 3.442, 15.458], [5.962, 2.065, 15.458], [1.987, 0.688, 15.458], [0.398, 6.196, 15.458], [5.167, 4.819, 15.458], [8.347, 8.95, 15.458], [4.372, 7.573, 15.458], [7.552, 11.703, 15.458], [3.577, 10.326, 15.458], [6.757, 14.457, 15.458], [2.782, 13.08, 15.458], [7.552, 4.13, 15.573], [3.577, 2.754, 15.573], [8.347, 1.377, 15.573], [6.757, 6.884, 15.573], [2.782, 5.507, 15.573], [5.962, 9.638, 15.573], [1.987, 8.261, 15.573], [5.167, 12.392, 15.573], [1.192, 11.015, 15.573], [4.372, 0.0, 15.573], [0.398, 13.768, 15.573], [3.18, 4.13, 13.523], [7.949, 2.754, 13.523], [3.975, 1.377, 13.523], [2.385, 6.884, 13.523], [7.154, 5.507, 13.523], [1.59, 9.638, 13.523], [6.359, 8.261, 13.523], [0.795, 12.392, 13.523], [5.564, 11.015, 13.523], [0.0, 0.0, 13.523], [4.77, 13.768, 13.523], [0.795, 4.819, 13.381], [5.564, 3.442, 13.381], [1.59, 2.065, 13.381], [8.744, 7.573, 13.381], [4.77, 6.196, 13.381], [7.949, 10.326, 13.381], [3.975, 8.95, 13.381], [7.154, 13.08, 13.381], [3.18, 11.703, 13.381], [6.359, 0.688, 13.381], [2.385, 14.457, 13.381], [5.167, 4.819, 11.314], [1.192, 3.442, 11.314], [5.962, 2.065, 11.314], [4.372, 7.573, 11.314], [0.398, 6.196, 11.314], [3.577, 10.326, 11.314], [8.347, 8.95, 11.314], [2.782, 13.08, 11.314], [7.552, 11.703, 11.314], [1.987, 0.688, 11.314], [6.757, 14.457, 11.314], [2.782, 5.507, 11.481], [7.552, 4.13, 11.481], [3.577, 2.754, 11.481], [1.987, 8.261, 11.481], [6.757, 6.884, 11.481], [1.192, 11.015, 11.481], [5.962, 9.638, 11.481], [0.398, 13.768, 11.481], [5.167, 12.392, 11.481], [8.347, 1.377, 11.481], [4.372, 0.0, 11.481], [7.154, 5.507, 9.41], [3.18, 4.13, 9.41], [7.949, 2.754, 9.41], [6.359, 8.261, 9.41], [2.385, 6.884, 9.41], [5.564, 11.015, 9.41], [1.59, 9.638, 9.41], [4.77, 13.768, 9.41], [0.795, 12.392, 9.41], [3.975, 1.377, 9.41], [0.0, 0.0, 9.41], [4.77, 6.196, 9.235], [0.795, 4.819, 9.235], [5.564, 3.442, 9.235], [3.975, 8.95, 9.235], [8.744, 7.573, 9.235], [3.18, 11.703, 9.235], [7.949, 10.326, 9.235], [2.385, 14.457, 9.235], [7.154, 13.08, 9.235], [1.59, 2.065, 9.235], [6.359, 0.688, 9.235], [0.398, 6.196, 7.126], [5.167, 4.819, 7.126], [1.192, 3.442, 7.126], [8.347, 8.95, 7.126], [4.372, 7.573, 7.126], [7.552, 11.703, 7.126], [3.577, 10.326, 7.126], [6.757, 14.457, 7.126], [2.782, 13.08, 7.126], [5.962, 2.065, 7.126], [1.987, 0.688, 7.126], [6.757, 6.884, 7.373], [2.782, 5.507, 7.373], [7.552, 4.13, 7.373], [5.962, 9.638, 7.373], [1.987, 8.261, 7.373], [5.167, 12.392, 7.373], [1.192, 11.015, 7.373], [4.372, 0.0, 7.373], [0.398, 13.768, 7.373], [3.577, 2.754, 7.373], [8.347, 1.377, 7.373]]}}], "notes_on_the_results": {"why_null": "Values of electron_barrier_eV and hole_barrier_eV that aren't known to be sound are left out.", "notes": ["some of the sheet's atoms lie about a bond's length from the contact's, so mixed states may lie in its gap"]}, "run_times": ["starting structure from the learned potential PET-MAD, 2 runs (150 to 172 atoms): 119 to 139 s each on 16 vCPUs (Intel Xeon).", "r²SCAN+rVV10 relaxation in our DFT code, 2 runs (150 to 172 atoms): 743 to 2,058 s each on 60 vCPUs (AMD EPYC).", "r²SCAN+rVV10 single point in our DFT code, 2 runs (150 to 172 atoms): 349 to 470 s each on 60 vCPUs (AMD EPYC).", "r²SCAN+rVV10 single points on the whole and its two parts in our DFT code, 2 runs (150 to 172 atoms): 465 to 656 s each on 60 vCPUs (AMD EPYC).", "HSE06 run on the free sheet of Bi₂Te₃ for its spin–orbit shifts, without the coupling, started from r²SCAN, in our DFT code (5 atoms): 61 s on 16 vCPUs (Intel Xeon).", "HSE06 run on the free sheet of Bi₂Te₃ for its spin–orbit shifts, with the coupling, started from r²SCAN, in our DFT code (5 atoms): 1,877 s on 16 vCPUs (Intel Xeon)."]}